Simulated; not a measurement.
{"step": "CH3C(CH2)CH2* + O* → CH3C(CH)CH2* + OH*", "face": "Mo(321)", "about": "Part of a network of reactions for the thermal atomic layer deposition of Mo on itself. The slab was cut from the crystal at rev-vdW-DF2's lattice (a = 3.149 Å), and is 8.2 Å thick, with its lowest 45% of atoms held. It has narrow (110) terraces, between close-packed steps. In rev-vdW-DF2's tests of this slab with Cl, CO and an adatom, a finer k-mesh than the energies' moved an energy of adsorption by up to 0.02 eV (0.9%), a wider cell (where the site was the same) by 0.010 eV (0.5%), and more held layers by 0.007 eV (0.4%), where the percentages are of those energies' mean size.", "method": "Plane-wave PAW DFT in our DFT code. rev-vdW-DF2 made the structures and vibrations, from starts that learned potentials proposed, and r²SCAN+rVV10, optB88-vdW and RPBE are single points on those structures. optB88-vdW is close kin to rev-vdW-DF2, so their agreement shows little, and RPBE has no dispersion, so it binds large fragments too weakly. A star marks what is adsorbed. Each fragment is alone in its cell on a clean face, where a film that grows is crowded and rough. Energies are electronic, with no zero-point energy unless they say so. The slab is Mo66, with its lowest 30 atoms held, in a cell of 1.11 nm² by 25 Å, with a dipole correction. Its k-mesh is 2×2 shifted for structures and 3×3 for energies, which are extrapolated from a Gaussian smearing of 0.2 eV. Each energy had a search for lower electronic states. rev-vdW-DF2's also tested for a magnet, and the other methods have spin only where it found one. Wavenumbers are with the slab held still, so by the reduced mass the stretch of a bond to one of its atoms is too low, by up to about half where that atom is much the lighter. Reactants and products are each at their lowest found, and apart, from runs that aren't among those timed here. Atoms count as bonded within 1.22 times the sum of their covalent radii plus 0.1 Å, and hollows of different stacking aren't told apart.", "search": "The learned potential PET-MAD began 18 scans and 40 guesses with the bonds half made, and refined the lowest, which it also tried at 24 other places. Another learned potential climbed from 32 copies of the lowest tops. DFT tried 3 of the lowest paths, and a lower one may exist. Moves between sites and conformers are taken to be faster than the step. One calculator jumped between all these structures, which is the likely cause of any warning on its trajectory's energy.", "known_errors": ["Against 15 barriers of small molecules on Ru, Rh, Ir and NiAl, derived from measurements (three are those of functionals that match molecular beams, one of them RPBE), the mean absolute error was 0.41 eV (46% of the mean size) in rev-vdW-DF2, 0.50 (55%) in r²SCAN+rVV10, 0.35 (39%) in optB88-vdW and 0.16 (18%) in RPBE. On average rev-vdW-DF2 put the 7 from the gas 0.56 eV (77%) too low, the 5 splittings on the surface 0.29 eV (31%) too low and the 3 recombinations 0.28 eV (22%) too high. In rev-vdW-DF2, 29 differences between them of over 0.2 eV (0.87 on average) were 58% off, and 86% had the right sign. So rev-vdW-DF2 missed our pass mark (0.2 eV and 25%, with differences under 50% off and 85% right in sign). RPBE met it. Trends between faces are barely tested. No measured case had a halogen, a precursor or a large ligand, or was on Mo or a silicide.", "A random 162 steps were searched again on PET-MAD alone, about three times as hard and from another seed. In rev-vdW-DF2 its top was over 0.1 eV lower (about 14% of a typical barrier) in 24, and that much higher in 11. Only 10 of the lower ones were converged saddles that lead to the products, and those were at most 0.5 eV lower.", "As a test of the program alone, VASP made r²SCAN+rVV10 single points on the same structures for 1099 steps of smaller fragments without spin. Its barriers differed from our DFT code's by a mean 0.004 eV (0.6% of their mean size), and by at most 0.03."], "outcome": "The top is a saddle that was converged on DFT's forces, with a negative curvature along its mode. DFT relaxations from its two sides gave the structures before and after it. Those could stop at 0.05 eV/Å, so either may be a shelf and no true minimum.", "top_above_the_reactants_eV": {"rev-vdW-DF2": 1.3, "r²SCAN+rVV10": 1.4, "optB88-vdW": 1.46, "RPBE": 1.68, "range": "0.38 eV, 26% of their mean size (0.16 eV without RPBE)"}, "reaction_energy_eV": {"rev-vdW-DF2": 0.48, "r²SCAN+rVV10": 0.5, "optB88-vdW": 0.53, "RPBE": 0.45, "range": "0.08 eV, 16% of their mean size (0.05 eV without RPBE)", "signs": "agree"}, "rates": {"about": "By transition-state theory, at kT/h over the highest in free energy of the top and the two sides, with no tunnelling, diffusion or count of equivalent paths. Where two fragments meet, a constant is per site, and is to be multiplied by both coverages. The adsorbate's atoms vibrate harmonically on a rigid slab, with imaginary modes and those under 50 cm⁻¹ raised to that, which understates the entropy of what is loosely bound.", "°C": [200, 300, 400], "forward": {"rev-vdW-DF2_zero_point_change_to_the_top_eV": -0.19, "rev-vdW-DF2_prefactor_over_the_top_at_300_°C_per_s": "1.1e+12", "log10_rate_constant_per_s": {"rev-vdW-DF2": [0.3, 2.3, 3.8], "r²SCAN+rVV10": [-0.8, 1.5, 3.1], "optB88-vdW": [-1.5, 0.9, 2.5], "RPBE": [-3.8, -1.0, 1.0], "range": [4.1, 3.3, 2.8], "range_without_RPBE": [1.8, 1.4, 1.3]}}, "backward": {"rev-vdW-DF2_zero_point_change_to_the_top_eV": -0.16, "rev-vdW-DF2_prefactor_over_the_top_at_300_°C_per_s": "1.3e+12", "log10_rate_constant_per_s": {"rev-vdW-DF2": [5.2, 6.4, 7.2], "r²SCAN+rVV10": [4.3, 5.7, 6.6], "optB88-vdW": [4.0, 5.4, 6.4], "RPBE": [0.8, 2.8, 4.1], "range": [4.4, 3.6, 3.1], "range_without_RPBE": [1.2, 1.0, 0.8]}}}, "in_rev-vdW-DF2": {"apart": {"CH3C(CH2)CH2*": "C to 2 Mo (×2); C to 1 Mo", "O*": "O to 3 Mo", "CH3C(CH)CH2*": "C to 2 Mo; C to 1 Mo; C to 3 Mo; H to 1 Mo", "OH*": "O to 2 Mo"}, "along_the_path": {"before": {"eV_against_the_top_on_the_structures_mesh": -1.01, "parting_C5–H7_Å": 1.09, "forming_H7–O12_Å": 2.2, "bonded": "C to 3 Mo; H to 1 Mo (×2); C to 1 Mo; C to 2 Mo; O to 2 Mo"}, "top": {"eV_against_the_top_on_the_structures_mesh": 0.0, "parting_C5–H7_Å": 1.5, "forming_H7–O12_Å": 1.18, "bonded": "C to 3 Mo (×2); H to 1 Mo (×2); C to 1 Mo; O to 2 Mo"}, "after": {"eV_against_the_top_on_the_structures_mesh": -0.23, "parting_C5–H7_Å": 2.63, "forming_H7–O12_Å": 0.98, "bonded": "C to 3 Mo (×2); H to 1 Mo (×2); C to 1 Mo; O to 2 Mo"}}, "at_the_top": {"bonds_to_the_slab_Å": {"C1–Mo(s)": [2.35, 2.48, 2.5], "H3–Mo(s)": [2.14], "C4–Mo(s)": [2.16], "C5–Mo(s)": [2.23, 2.34, 2.38], "H6–Mo(s)": [2.0], "O12–Mo(s)": [2.04, 2.06]}, "own_bonds_Å": {"C1–H3": 1.14, "C1–C4": 1.48, "C4–C5": 1.48, "C5–H6": 1.17, "C4–C8": 1.5, "H7–O12": 1.18}, "bader_charge_e": -1.89, "bader_charges_e": {"C1": -0.4, "C4": -0.13, "C5": -0.67, "C8": 0.03, "O12": -1.11}, "work_function_eV": {"clean": 4.45, "with_it": 4.27}, "d_band_centre_of_the_bonded_atoms_when_clean_eV": -0.18, "largest_move_of_a_slab_atom_Å": 0.12, "wavenumbers_cm-1": "1221i 128 143 218 228 247 302 309 326 419 466 502 537 632 660 729 804 941 975 990 1073 1109 1173 1199 1218 1286 1318 1346 1410 1415 2277 2476 2856 2894 2947 2975", "structure_Å": "C1 0.00 0.00 1.47; H2 -0.22 0.86 2.14; H3 0.98 -0.49 1.80; C4 -1.12 -0.96 1.40; C5 -0.85 -2.20 0.65; H6 0.15 -2.68 1.01; H7 -1.76 -3.28 1.16; C8 -2.32 -0.79 2.30; H9 -3.20 -1.30 1.86; H10 -2.13 -1.24 3.29; H11 -2.57 0.27 2.44; O12 -2.48 -4.17 1.44; Mo(s) -0.88 -0.40 -0.67; Mo(s) 0.06 2.01 0.01; Mo(s) 2.03 0.03 0.00; Mo(s) -1.86 -2.85 -1.37; Mo(s) 1.08 -2.40 -0.73; Mo(s) -3.95 -3.71 0.11; Mo(s) -1.87 -5.58 0.06"}}, "run_times": ["a search for a fragment's poses with the learned potential PET-MAD (77 atoms): 494 s on 16 vCPUs (Intel Xeon).", "a search for a step's saddles with the learned potential PET-MAD (78 atoms): 633 s on 16 vCPUs (AMD EPYC).", "rev-vdW-DF2 search for a saddle and its ends in our DFT code, with the learned potential PET-MAD choosing the steps (78 atoms): 1,095 s on 16 vCPUs (AMD EPYC).", "rev-vdW-DF2 relaxation of a slab in our DFT code (66 atoms): 29 s on 16 vCPUs (AMD EPYC).", "rev-vdW-DF2 single point on a slab in our DFT code, with a search for lower electronic states, 3 runs (66 to 78 atoms): 16 to 309 s each on 16 vCPUs (AMD EPYC).", "r²SCAN+rVV10 single point on a slab in our DFT code, with a search for lower electronic states, 2 runs (66 to 78 atoms): 117 to 222 s each on 16 vCPUs (AMD EPYC).", "optB88-vdW single point on a slab in our DFT code, with a search for lower electronic states, 2 runs (66 to 78 atoms): 36 to 196 s each on 16 vCPUs (AMD EPYC, Intel Xeon).", "RPBE single point on a slab in our DFT code, with a search for lower electronic states, 2 runs (66 to 78 atoms): 34 to 61 s each on 16 vCPUs (AMD EPYC).", "searches for saddles and their ends with a learned potential, and not DFT (78 atoms): 16 s on one shared H100.", "rev-vdW-DF2 force constants of an adsorbate by finite differences in our DFT code, 2 runs (78 atoms): 1,402 to 1,672 s each on 16 vCPUs (Intel Xeon)."]}